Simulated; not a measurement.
{"formula": "BaCuF4", "space_group": "Cmc2_1", "property": "infrared spectrum", "method": {"name": "r²SCAN, from the harmonic vibrations at Γ and the Born charges, with those charges from Berry phases, and with the electronic permittivity in HSE06", "program": "dft", "known_error": "In our tests of r²SCAN on 200 measured infrared and Raman lines of 41 crystals, half of the frequencies were within 1.6% and nine in ten within 7%, soft ones worst, but no intensity was compared with a measurement; none of those tests was on a magnet."}, "notes": ["In our tests HSE06's electronic permittivity was 5% below the measured one in MnO, and 7 to 25% below PBEsol+U's in four oxides.", "By symmetry, the optical modes are 6A2, seen in Raman spectra alone; and 11A1 + 5B1 + 11B2, seen in both Raman and infrared spectra.", "The magnetic order has less symmetry than the atoms, and the modes are averaged over its domains, so any splitting that it causes is left out.", "The lines are at their harmonic, transverse frequencies. Stability away from Γ wasn't calculated. Intensities are areas, averaged over directions and for a mole of the formula as it's written. A relative one has the largest as 100, and is null where symmetry forbids the line. Brackets give the direction of the field that is absorbed. Only the main shares of the kinetic energy are given. A line with no motion named may still stretch bonds.", "The remaining notes are on the crystal's structure and ground state.", "r²SCAN can choose the wrong magnetic order, or give one to a crystal that really has none."], "caution": "The crystal's structure or ground state is in some doubt; see the notes after the results.", "values": {"infrared_active_lines": 27, "strongest_line_cm-1": 166, "its_intensity_km_per_mol": 285, "total_intensity_km_per_mol": 1255, "highest_polar_longitudinal_frequency_cm-1": 566, "lines": [{"frequency_cm-1": 68, "symmetry": "B2 (∥ b)", "relative_intensity": 9, "raman_active": true, "kinetic_energy": "Ba 70%, F 20%"}, {"frequency_cm-1": 73, "symmetry": "A2", "relative_intensity": null, "raman_active": true, "kinetic_energy": "Ba 85%"}, {"frequency_cm-1": 76, "symmetry": "A1 (∥ c)", "relative_intensity": 7, "raman_active": true, "kinetic_energy": "F 59%, Ba 26%, Cu 15%"}, {"frequency_cm-1": 94, "symmetry": "A1 (∥ c)", "relative_intensity": 1, "raman_active": true, "kinetic_energy": "Ba 77%, F 23%"}, {"frequency_cm-1": 99, "symmetry": "B1 (∥ a)", "relative_intensity": 20, "raman_active": true, "kinetic_energy": "F 50%, Ba 33%, Cu 17%"}, {"frequency_cm-1": 113, "symmetry": "B2 (∥ b)", "relative_intensity": 22, "raman_active": true, "kinetic_energy": "Ba 60%, Cu 21%, F 19%"}, {"frequency_cm-1": 126, "symmetry": "A2", "relative_intensity": null, "raman_active": true, "kinetic_energy": "Cu 75%, F 15%"}, {"frequency_cm-1": 133, "symmetry": "A1 (∥ c)", "relative_intensity": 33, "raman_active": true, "kinetic_energy": "F 47%, Ba 38%, Cu 16%"}, {"frequency_cm-1": 140, "symmetry": "B2 (∥ b)", "relative_intensity": 0, "raman_active": true, "kinetic_energy": "F 67%, Cu 17%, Ba 16%"}, {"frequency_cm-1": 145, "symmetry": "B1 (∥ a)", "relative_intensity": 2, "raman_active": true, "kinetic_energy": "F 56%, Cu 31%"}, {"frequency_cm-1": 149, "symmetry": "A1 (∥ c)", "relative_intensity": 10, "raman_active": true, "kinetic_energy": "F 85%"}, {"frequency_cm-1": 156, "symmetry": "A2", "relative_intensity": null, "raman_active": true, "kinetic_energy": "F 87%"}, {"frequency_cm-1": 166, "symmetry": "B1 (∥ a)", "relative_intensity": 100, "raman_active": true, "kinetic_energy": "F 69%, Cu 28%"}, {"frequency_cm-1": 167, "symmetry": "B2 (∥ b)", "relative_intensity": 2, "raman_active": true, "kinetic_energy": "F 90%"}, {"frequency_cm-1": 171, "symmetry": "A1 (∥ c)", "relative_intensity": 2, "raman_active": true, "kinetic_energy": "F 92%"}, {"frequency_cm-1": 175, "symmetry": "A2", "relative_intensity": null, "raman_active": true, "kinetic_energy": "F 99%"}, {"frequency_cm-1": 189, "symmetry": "B2 (∥ b)", "relative_intensity": 5, "raman_active": true, "kinetic_energy": "F 98%"}, {"frequency_cm-1": 216, "symmetry": "A2", "relative_intensity": null, "raman_active": true, "kinetic_energy": "F 96%"}, {"frequency_cm-1": 226, "symmetry": "A1 (∥ c)", "relative_intensity": 7, "raman_active": true, "kinetic_energy": "F 85%"}, {"frequency_cm-1": 230, "symmetry": "B1 (∥ a)", "relative_intensity": 10, "raman_active": true, "kinetic_energy": "F 98%"}, {"frequency_cm-1": 236, "symmetry": "B2 (∥ b)", "relative_intensity": 11, "raman_active": true, "kinetic_energy": "F 69%, Cu 30%"}, {"frequency_cm-1": 242, "symmetry": "A1 (∥ c)", "relative_intensity": 11, "raman_active": true, "kinetic_energy": "F 53%, Cu 41%"}, {"frequency_cm-1": 250, "symmetry": "B2 (∥ b)", "relative_intensity": 15, "raman_active": true, "kinetic_energy": "F 80%, Cu 19%"}, {"frequency_cm-1": 264, "symmetry": "A2", "relative_intensity": null, "raman_active": true, "kinetic_energy": "F 99%"}, {"frequency_cm-1": 288, "symmetry": "B1 (∥ a)", "relative_intensity": 0, "raman_active": true, "kinetic_energy": "F 99%"}, {"frequency_cm-1": 302, "symmetry": "A1 (∥ c)", "relative_intensity": 8, "raman_active": true, "kinetic_energy": "F 87%"}, {"frequency_cm-1": 320, "symmetry": "A1 (∥ c)", "relative_intensity": 10, "raman_active": true, "kinetic_energy": "F 86%", "motion": "stretches Cu–F"}, {"frequency_cm-1": 328, "symmetry": "B2 (∥ b)", "relative_intensity": 10, "raman_active": true, "kinetic_energy": "F 91%"}, {"frequency_cm-1": 445, "symmetry": "B2 (∥ b)", "relative_intensity": 4, "raman_active": true, "kinetic_energy": "F 64%, Cu 36%", "motion": "stretches Cu–F"}, {"frequency_cm-1": 478, "symmetry": "B2 (∥ b)", "relative_intensity": 49, "raman_active": true, "kinetic_energy": "F 84%, Cu 16%", "motion": "stretches Cu–F"}, {"frequency_cm-1": 505, "symmetry": "A1 (∥ c)", "relative_intensity": 49, "raman_active": true, "kinetic_energy": "F 78%, Cu 22%", "motion": "stretches Cu–F"}, {"frequency_cm-1": 513, "symmetry": "A1 (∥ c)", "relative_intensity": 24, "raman_active": true, "kinetic_energy": "F 78%, Cu 22%", "motion": "stretches Cu–F"}, {"frequency_cm-1": 540, "symmetry": "B2 (∥ b)", "relative_intensity": 16, "raman_active": true, "kinetic_energy": "F 91%", "motion": "stretches Cu–F"}]}, "structure": {"cell": {"a": 4.536, "b": 13.861, "c": 5.481}, "sites": [["Ba", "4a", 0, 0.1339, 0], ["Cu", "4a", 0, 0.4057, 0.0227], ["F", "4a", 0, 0.0717, 0.5181], ["F", "4a", 0, 0.3009, 0.2407], ["F", "4a", 0, 0.3238, 0.7494], ["F", "4a", 0, 0.4817, 0.3193]], "relaxed_in": "r²SCAN", "starting_structure": "a measured one from the Crystallography Open Database"}, "ground_state": {"method": "r²SCAN", "program": "dft", "energy_above_hull_meV_per_atom": 0, "magnetic_order": "antiferromagnetic"}, "notes_on_the_results": {"notes": ["The Born charges, as means over directions and each element's atoms, are 2.68 for Ba, 2.03 for Cu and −1.18 for F.", "The remaining notes are on the crystal's structure and ground state.", "Learned potentials relaxed some other structures of this formula and put them higher, and DFT didn't calculate them, so one may still be lower.", "Without a U, the gap in r²SCAN of a compound with moments on an open d shell can be several times too narrow."]}, "run_times": {"this_property": ["r²SCAN finite-difference Γ-point phonons with their ground state (24 atoms, 72 k-points, spin-polarised): 70 min on 16 vCPUs (AMD EPYC).", "r²SCAN single point with Berry-phase polarisation, 37 runs (24 atoms, 140 k-points, spin-polarised): 2.1 to 4.9 min each on 16 vCPUs (AMD EPYC), summing to 2.4 h.", "HSE06 single point (24 atoms, 24 k-points, spin-polarised): 72 s on 16 vCPUs (AMD EPYC).", "HSE06 DFPT permittivity and Born charges with their ground state (24 atoms, 24 k-points, spin-polarised): 44 min on 32 vCPUs (AMD EPYC).", "Together these used 81 vCPU-hours."]}}